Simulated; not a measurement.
{"material": "amorphous Si₆₃La₃₇ oxynitride with 60% N", "nominal_atomic_percent": {"La": 15.44, "N": 34.96, "O": 23.31, "Si": 26.29}, "how_its_cells_were_made": "The learned potential PET-MAD-S 1.6 cooled 6 melts of about 103 atoms (starting temperature 3800 to 4300 K) at 83 to 94 K/ps, with its pressure corrected to DFT's, to 45% of their starting temperature, and then to 300 K in a few ps. VASP, in r²SCAN+rVV10 without spin, then relaxed each glass's atoms and volume at 0 K. Springs kept the hot anions from pairing. So fast a quench leaves more disorder than a real glass has, and the composition may really crystallise or unmix.", "cell": "Number 4 of 6. One cell's values scatter about the glass's.", "atoms_in_the_cell": {"La": 16, "N": 36, "O": 24, "Si": 27}, "structure": {"method": "A learned potential's quench, last relaxed in r²SCAN+rVV10 by our DFT code.", "cubic_cell_side_angstrom": 11.194, "positions_angstrom": {"La": [[2.94, 4.02, 0.07], [11.16, 4.69, 2.71], [0.59, 8.05, 8.34], [7.19, 6.38, 3.79], [7.86, 10.07, 1.29], [7.71, 4.24, 0.91], [10.78, 2.09, 11.08], [0.71, 3.53, 6.58], [5.75, 4.16, 7.73], [2.3, 7.92, 0.29], [8.19, 0.75, 6.61], [4.14, 0.61, 6.31], [4.31, 0.73, 1.19], [9.5, 1.88, 3.77], [5.6, 9.37, 9.2], [0.76, 9.68, 5.14]], "N": [[6.93, 5.58, 9.91], [2.85, 1.77, 10.36], [5.18, 5.11, 0.81], [2.06, 4.73, 4.67], [4.54, 2.95, 4.98], [6.37, 3.92, 2.91], [8.63, 4.57, 7.89], [0.48, 4.28, 0.42], [10.63, 10.94, 0.78], [0.03, 8.38, 10.75], [4.06, 0.04, 8.93], [3.5, 3.63, 2.41], [3.11, 7.64, 8.33], [3.79, 8.1, 2.19], [4.23, 5.29, 9.45], [7.23, 1.88, 4.56], [7.67, 0.11, 10.22], [0.58, 6.32, 6.28], [8.52, 2.83, 10.17], [4.86, 9.16, 6.85], [3.05, 7.48, 5.29], [6.22, 10.79, 5.28], [1.77, 10.21, 10.37], [10.0, 8.34, 6.56], [2.64, 11.07, 4.72], [2.01, 0.55, 1.95], [10.39, 10.55, 9.19], [5.65, 2.07, 10.46], [4.78, 5.91, 3.6], [7.01, 4.39, 5.62], [9.9, 3.51, 5.49], [9.74, 6.18, 10.15], [1.5, 5.95, 9.64], [8.49, 8.79, 10.45], [7.92, 9.84, 7.9], [10.02, 1.91, 8.02]], "O": [[10.6, 7.55, 4.02], [5.4, 8.34, 4.29], [8.39, 10.93, 3.58], [9.07, 6.03, 5.51], [10.87, 3.98, 9.12], [9.59, 7.94, 1.53], [4.19, 2.52, 8.01], [6.67, 8.01, 1.84], [9.73, 2.74, 1.77], [6.13, 0.29, 2.49], [8.01, 7.16, 8.04], [1.79, 2.4, 4.17], [5.26, 9.8, 0.51], [9.0, 5.4, 2.49], [7.35, 8.29, 5.78], [0.64, 9.25, 2.49], [5.01, 7.51, 10.9], [0.79, 6.77, 1.89], [10.69, 0.03, 6.45], [2.06, 9.46, 6.96], [0.18, 0.33, 3.54], [1.34, 0.8, 8.3], [6.99, 1.92, 8.14], [2.81, 5.26, 7.15]], "Si": [[0.1, 10.08, 10.63], [0.09, 5.18, 10.22], [0.56, 10.86, 2.01], [9.68, 7.75, 11.0], [4.35, 1.71, 9.42], [6.87, 0.35, 3.93], [5.2, 8.31, 1.24], [1.91, 0.86, 3.64], [10.95, 7.85, 2.44], [8.31, 5.91, 9.04], [5.4, 5.88, 10.55], [6.21, 3.27, 4.5], [10.39, 6.99, 5.62], [4.9, 4.68, 2.43], [4.11, 7.43, 3.78], [3.35, 8.42, 6.83], [5.95, 9.17, 5.57], [2.44, 0.29, 9.5], [8.65, 4.51, 6.09], [8.65, 10.15, 9.42], [9.36, 3.26, 8.75], [10.94, 0.51, 7.99], [3.15, 3.53, 4.09], [2.94, 6.01, 8.65], [7.21, 1.7, 9.81], [8.39, 8.43, 7.07], [2.19, 6.02, 5.72]]}}, "density": {"method": "The volume that VASP's r²SCAN+rVV10 gave after the learned potential's quench.", "known_error": "It was 4% from the measured density (root mean square) in 45 oxide glasses and dense films.", "g_per_cm3": 4.58}, "thermal_conductivity": {"method": "Calculated by the harmonic theory of Allen and Feldman, in r²SCAN+rVV10 without spin, by our plane-wave PAW DFT code. That relaxed the cell's atoms again at its volume, to 0.003 eV/Å, and found its force constants by perturbation theory, at 500 eV and Γ. They were interpolated to 4×4×4 wavevectors, with the long-ranged forces of the Born charges. A mode's diffusivity sums its couplings to the others by the heat flux, and we gave that sum's delta function a Gaussian's standard deviation of 1.3 meV, which is four spacings of the lower half of the modes. The modes have Bose–Einstein statistics, and the structure is frozen at every temperature. Anharmonicity, the long free paths of sound waves, any electrons' heat and a film's interfaces are left out.", "known_error": "It usually reads low, and it failed its check on films. For about 55 bulk oxide glasses at room temperature, it gave a median 0.8 of the measured value, and 0.65 to 1.1 for eight in ten. About a quarter of those were measured as diffusivities, which we multiplied by our own heat capacities. For 19 oxide and nitride films the median was 0.8 too, but that range was 0.5 to 1.6, and it predicted the changes between one laboratory's films no better than assuming none. In–Zn and In–Ga–Zn oxides read 0.45 to 0.75, and no oxide of Hf or Zr could be checked. Other temperatures are nearly unchecked, and the cold values can be much lower still, as Si₃N₄'s was at 100 K.", "at_300_k_w_per_m_k": 0.795, "along_x_y_and_z_at_300_k_w_per_m_k": [0.826, 0.749, 0.809], "by_temperature_w_per_m_k": {"100 K": 0.343, "150 K": 0.508, "200 K": 0.634, "250 K": 0.727, "300 K": 0.795, "400 K": 0.884, "500 K": 0.936, "600 K": 0.969}}, "dielectric_response": {"method": "Perturbation theory in r²SCAN+rVV10 by our DFT code, on a shifted 2×2×2 mesh, with the ions' part from the harmonic modes at Γ. One soft mode can dominate that part in a cell.", "known_error": "These weren't themselves checked against measurements. In 356 oxide cells both constants were a median 2% above those of a method in VASP, whose static constant erred by about 25% against measured oxides. That one was 1.6 to 1.8 times too high for five of nine films with much La or Zr, and only 0.4 to 0.6 of the four highest measured constants, those of Nb₂O₅, SrTa₂O₆, LaLuO₃ and a bismuth borate.", "electronic_dielectric_constant": 4.31, "static_dielectric_constant": 15.2, "mean_born_charges_e": {"La": 4.01, "N": -2.66, "O": -2.28, "Si": 3.19}}, "run_times": ["r²SCAN+rVV10 relaxation, perturbation theory with a field and Allen–Feldman sums in our DFT code (103 atoms): 473 s on 16 vCPUs (AMD EPYC)."]}